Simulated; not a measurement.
{"formula": "Na2Zn3(SeO3)4", "space_group": "C2/c", "property": "relaxed structure and ground state", "method": {"name": "PBE0", "program": "dft", "in_general": "The crystal is relaxed with density functional theory in a plane-wave PAW code, using PBE0, a hybrid functional with a quarter of exact exchange, with spin. DFT starts from a learned potential's guess (PET-MAD or PET-OMat) where that lies near the starting structure, and from the starting structure too where the guess goes far. A few collinear magnetic orders are tried wherever a moment survives, and the relaxation keeps the starting symmetry unless such an order lowers it. All this is at 0 K, for perfectly ordered crystals, without zero-point energy, spin–orbit coupling, a Hubbard U or long-range dispersion forces. Here r²SCAN relaxes each crystal first and searches its magnetic orders. PBE0 then relaxes it again on a coarser k-mesh, and its energy is corrected to the usual mesh by the change that r²SCAN shows between the two. In HSE06, where we tested it, that leaves an error of about 2 meV per atom in an insulator, and up to 20 in a metal. Where both functionals give a crystal no moments and a gap of over 0.15 eV, and r²SCAN shows that the coarser mesh displaces its structure, that is corrected in the same way."}, "values": {"volume_Å3_per_atom": 14.75, "density_g_per_cm3": 4.02, "formation_energy_eV_per_atom": -1.236, "band_gap_eV": 6.07, "least_direct_gap_eV": 6.08, "magnetic_order": "none"}, "structure": {"cell": {"a": 12.528, "b": 6.719, "c": 14.722, "beta": 89.99}, "sites": [["Na", "8f", 0.129, 0.1332, 0.4668], ["Zn", "4e", 0, 0.2392, 0.25], ["Zn", "8f", 0.0102, 0.3083, 0.8698], ["Se", "8f", 0.1371, 0.3315, 0.0689], ["Se", "8f", 0.1768, 0.0969, 0.7323], ["O", "8f", 0.0337, 0.4085, 0.1409], ["O", "8f", 0.0643, 0.2145, 0.9881], ["O", "8f", 0.0964, 0.0921, 0.6396], ["O", "8f", 0.1292, 0.3, 0.7858], ["O", "8f", 0.1251, 0.0945, 0.2946], ["O", "8f", 0.1754, 0.4559, 0.5235]], "relaxed_in": "PBE0", "starting_structure": "a measured one from the Crystallography Open Database", "before_relaxation": {"space_group": "C2/c", "cell": {"a": 12.141, "b": 6.731, "c": 14.552, "beta": 90.17}, "sites": [["Na", "8f", 0.1274, 0.1345, 0.463], ["Zn", "4e", 0, 0.2201, 0.25], ["Zn", "8f", 0.005, 0.3173, 0.8678], ["Se", "8f", 0.1392, 0.3296, 0.0681], ["Se", "8f", 0.1821, 0.1061, 0.7315], ["O", "8f", 0.0286, 0.393, 0.1397], ["O", "8f", 0.0703, 0.2133, 0.9828], ["O", "8f", 0.1, 0.0855, 0.6373], ["O", "8f", 0.1248, 0.3113, 0.7776], ["O", "8f", 0.1312, 0.0825, 0.2971], ["O", "8f", 0.1694, 0.4487, 0.5275]]}}, "measured": ["Measured at 293 K: a = 12.141 Å, b = 6.731 Å, c = 14.552 Å and β = 90.17° (Lü et al., Journal of Solid State Chemistry, 2016; COD 1560651). The relaxed volume is 4.2% larger. In the measured cell, the relaxed fractional coordinates put every atom within 0.16 Å of its measured place."], "notes_on_the_results": {"notes": ["Relaxed Na₂Zn₃(SeO₃)₄: space group C2/c, 42 atoms in the primitive cell, 14.75 Å³ per atom, 4.02 g/cm³", "Neighbours: Na has 7 O (6 at 2.40 to 2.59 and 1 at 3.18 Å) [1 more O at 3.57 Å]. Zn1 and Zn2 have 4 O at 1.94 to 2.01 Å [ZnO₄ tetrahedron, angles 93 to 121°]. Se1 and Se2 have 3 O at 1.65 to 1.75 Å [SeO₃ trigonal pyramid]. O1 has 1 Se at 1.75 Å, 2 Zn at 1.99 and 2.01 Å and 1 Na at 3.18 Å. O2 has 1 Se at 1.69 Å, 1 Zn at 1.97 Å (Se–O–Zn 131°) and 2 Na at 2.49 and 2.57 Å. O3 and O5 have 1 Se at 1.70 to 1.71 Å, 1 Zn at 1.96 to 1.98 Å (Se–O–Zn 116 to 120°) and 1 Na at 2.55 to 2.59 Å. O4 has 1 Se at 1.68 Å and 1 Zn at 1.94 Å (Se–O–Zn 126°). O6 has 1 Se at 1.65 Å and 2 Na at 2.40 and 2.53 Å. The shortest Na–Zn distance is 3.19 Å, Na–Se 3.47 Å, Zn–Zn 3.52 Å and Na–Na 3.55 Å.", "Formation energy: −1.236 eV per atom, from bcc Na (space group Im-3m), hcp Zn (space group P6_3/mmc), trigonal Se (space group P3_121) and O₂ molecules.", "Magnetism: no moments.", "r²SCAN had relaxed the crystal to 14.20 Å³ per atom.", "Band gap (PBE0): 6.07 eV, indirect, from the zone-boundary point k = (1, 0, 0) to a point near k = (0.83, 0, −0.38). At their nearest, the two edges' k-points lie 0.18 Å⁻¹ apart. The least direct gap is 6.08 eV, at a point near k = (0.88, 0, −0.3). On this structure r²SCAN's gap is 4.27 eV, and its least direct gap is 4.28 eV. Here k is in the reciprocal axes of the conventional cell."]}, "run_times": {"this_calculation": ["The learned potential PET-MAD, first guess at the structure, which DFT may not use (42 atoms): 13 s on 4 vCPUs (Intel Xeon).", "r²SCAN single point, 3 runs (42 atoms): from 26 s (16 k-points, spin-polarised) to 44 s (72 k-points) on 16 vCPUs (Intel Xeon), summing to 1.8 min.", "r²SCAN single point (42 atoms, 9 k-points): 11 s on 4 vCPUs (AMD EPYC).", "r²SCAN relaxation (42 atoms, 16 k-points, 6 steps): 34 s on 16 vCPUs (Intel Xeon).", "PBE0 relaxation (42 atoms, 9 k-points, 9 steps): 5.1 min on 16 vCPUs (Intel Xeon).", "r²SCAN single point with band energies, 4 runs (42 atoms, 16 k-points): from 18 s (bands at 11 k-points) to 33 s (bands at 42 k-points) on 16 vCPUs, summing to 1.7 min.", "PBE0 single point with band energies (42 atoms, 9 k-points, bands at 4 k-points): 78 s on 16 vCPUs (Intel Xeon).", "Together these used 2.8 vCPU-hours."]}}